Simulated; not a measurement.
{"formula": "Sb2Te3", "space_group": "R-3m", "property": "the electronic permittivity and Born charges in a chosen functional, on the same structure", "method": {"name": "the electrons' response, starting from the crystal as relaxed in r²SCAN+rVV10", "program": "our DFT code", "settings": {"functional": "pbesol"}, "as_run": ["Our DFT code calculated the response to a field by perturbation theory in PBEsol, on the structure from r²SCAN+rVV10."], "in_general": "Perturbation theory in the chosen functional, with no U, gives the electrons' response to a uniform field, with local fields and exchange and correlation. The structure and magnetic order stay the ground state's, so a difference between functionals is the electrons' alone. Against about 20 crystals' measurements, the mean permittivity in PBEsol was typically 10% high, in r²SCAN 4% high and in HSE06 2% off, more at narrow gaps. Our DFT code, or in a repeat VASP, gives the permittivity and the Born charges, and our own scripts impose the crystal's symmetry and the charges' sum rule, and take square roots for the indices."}, "notes": ["Our DFT code calculated the response to a field by perturbation theory in PBEsol, on the structure from r²SCAN+rVV10."], "values": {"electronic_permittivity_in_PBEsol": null, "refractive_index_in_PBEsol": null, "birefringence_in_PBEsol": null}, "structure": {"cell": {"a": 4.284, "c": 31}, "sites": [["Sb", "6c", 0, 0, 0.3971], ["Te", "3a", 0, 0, 0], ["Te", "6c", 0, 0, 0.2148]], "relaxed_in": "r²SCAN+rVV10", "starting_structure": "a measured one from the Crystallography Open Database"}, "notes_on_the_results": {"notes": ["This tool's values are printed only as calculated, and are too unsure to count as results. The response to a field didn't converge with the k-points of our usual mesh, and a run on a finer one gave no result. Our DFT code puts the error of ε∞ at 35. In PBEsol the least direct gap is under 0.3 eV, which is the limit that we set for relying on the response to a field.", "Electronic permittivity ε∞, with the ions held: 51.60 in the plane of a and b and 31.88 along c, with a mean of 45.03. Well below the gap and above the vibrations, the mean gives a refractive index of 6.710, and the birefringence is 1.537, with the lower index for a field along c.", "Born charges in e, as means over directions: Sb +6.78 (principal values +3.03, +8.66 and +8.66), Te1 −5.75 (principal values −6.38, −6.38 and −4.48), Te2 −3.91 (principal values −5.47, −5.47 and −0.79)."]}, "run_times": {"this_calculation": ["Our DFT code, PBEsol single point (5 atoms, 338 k-points): 3 s on 4 vCPUs (Intel Xeon).", "Our DFT code, PBEsol DFPT permittivity and Born charges with their ground state (5 atoms, 338 k-points): 72 min on 32 vCPUs (Intel Xeon).", "Our DFT code, PBEsol DFPT permittivity and Born charges with their ground state, unfinished (5 atoms, 968 k-points): 5.0 h on 16 vCPUs (AMD EPYC).", "Together these used 119 vCPU-hours."]}}